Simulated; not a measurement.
{"formula": "FePdAs", "space_group": "P2_1/m", "property": "orbital make-up of the electronic states", "method": {"name": "r²SCAN, with Löwdin's projections of the states", "program": "our DFT code", "known_error": "In our tests on 61 crystals, our DFT code and VASP agreed within 0.05 eV on a centre and 1 point on a share nine times in ten, but another choice of orbitals often changes a share by 10 to 60% of itself, and typically moves a centre by 0.1 eV, or by 0.3 for an early metal's d and 0.7 for a metal's p."}, "notes": ["Our DFT code projects the states on free atoms' orbitals, made orthogonal by Löwdin's method, and our own script averages over energy, so counts and shares are approximate.", "A shell's centre is the mean energy of the middle 80% of its filled states, over all its element's atoms, and its marks are the means around their 10% and 90% points. Its count includes its share of the bonds, so a formally empty shell has one too.", "Energies are from the Fermi level, and states are counted down to −12 eV, or −17 for As 4s and As 4p. A shell may have gaps between its marks, so its centre is a mean and needn't be a level. Weight in a distant band can pull a mark far out, and the centre too.", "Densities of states are of both spins, and are converged to about 5%, except beside narrow peaks and in dips. Those at the Fermi level are averaged over about 0.1 eV, so beside a steep edge they take in its tail.", "The rest of the states lies in shells that aren't named, such as most elements' outer s, or in no orbital, as between the atoms. Most metals' empty p shells aren't projected on, so their neighbours' counts and shares take in part of that weight.", "The remaining notes are on the crystal's structure and ground state.", "r²SCAN puts the magnetic metals Cr, Fe and Co too low in energy beside many of their compounds, so one that has been made can seem unstable, most of all where that element is among its competing phases.", "In square sheets of Fe in tetrahedra, r²SCAN gives moments that are too large, and often a gap. Real crystals with such sheets are mostly metals, with smaller moments or, as in FeSe and LiFeAs, no magnetic order.", "r²SCAN can give a metal moments that are too large, or that the real one lacks, and can choose the wrong order."], "caution": "The crystal's structure or ground state is in some doubt; see the notes after the results.", "structure": {"cell": {"a": 3.841, "b": 3.681, "c": 6.251, "beta": 96.36}, "sites": [["Fe", "2e", 0.2229, 0.25, 0.0008], ["Pd", "2e", 0.6982, 0.25, 0.6603], ["As", "2e", 0.761, 0.25, 0.2595]], "relaxed_in": "r²SCAN", "starting_structure": "a calculated one from the Alexandria database"}, "values": {"filled_shells": {"Fe 3d": {"electrons_per_atom": 6.7, "centre_eV": -2.8, "lower_mark_eV": -5.0, "upper_mark_eV": -0.7}, "Pd 4d": {"electrons_per_atom": 9.2, "centre_eV": -3.17, "lower_mark_eV": -5.3, "upper_mark_eV": -1.3}, "As 4s": {"electrons_per_atom": 1.7, "centre_eV": -11.95, "lower_mark_eV": -13.0, "upper_mark_eV": -4.9}, "As 4p": {"electrons_per_atom": 3.7, "centre_eV": -4.58, "lower_mark_eV": -6.7, "upper_mark_eV": -1.0}}, "states_at_the_fermi_level_per_eV_per_atom": 0.45, "mean_states_per_eV_per_atom_in_ranges_from_the_fermi_level": {"−1.5 to 0 eV": 0.76, "−0.3 to 0 eV": 0.55, "0 to 0.3 eV": 0.42, "0 to 1.5 eV": 0.59}, "shares_at_the_fermi_level_percent": {"Fe 3d": 42, "Pd 4d": 25, "As 4p": 23, "As 4s": 3, "the rest": 6}, "states_at_the_fermi_level_per_eV_per_atom_of_its_element": {"Fe 3d": 0.56, "Pd 4d": 0.34, "As 4s": 0.046, "As 4p": 0.31}}, "ground_state": {"method": "r²SCAN", "program": "our DFT code", "energy_above_hull_meV_per_atom": 51, "magnetic_order": "antiferromagnetic"}, "notes_on_the_results": {"notes": ["Within 1.5 eV of the Fermi level the density of states, per eV and atom and averaged over about 0.1 eV, is highest (1.04) at the upper end of that range. Within 1.5 eV of the Fermi level it is lowest (0.41) at +0.15 eV.", "The remaining notes are on the crystal's structure and ground state.", "The crystal's relaxation began in space group P4/nmm with 6 atoms in the primitive cell, and didn't keep that symmetry.", "Another structure of this formula, one built by analogy in space group P-62m, lies 9 meV per atom below the crystal.", "Against the structure on which the magnetic orders were first compared, the lowest one's relaxation strains the crystal by up to 6.0% and shifts atoms by up to 0.24 Å."]}, "run_times": {"this_property": ["Our DFT code, r²SCAN single point with density of states (12 atoms, 300 k-points, 1,980-point k-mesh for the density of states, spin-polarised): 79 s on 16 vCPUs (AMD EPYC)."]}}